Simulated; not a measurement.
{"formula": "P", "space_group": "P-1", "property": "point defect", "of": {"defect": "As on P's site", "site": ["P", "2i", 0.2898, 0.3689, 0.3291]}, "method": {"name": "r²SCAN+rVV10 supercell at one k-point, searched from several starting structures in PBEsol, corrected for its size, and set against HSE06's band edges", "program": "VASP 6.6.1, with our DFT code for the band edges and the permittivity, and pydefect 0.10.1 for the correction"}, "notes": ["Only the nearest neighbours are listed, so longer bonds may be left out.", "The remaining notes are on the crystal's structure and ground state.", "The gap in r²SCAN+rVV10 is typically 20 to 30% too narrow, by our tests."], "caution": "Some of these results are doubtful; see the notes after them.", "structure": {"cell": {"a": 7.134, "b": 11.684, "c": 12.376, "alpha": 105.01, "beta": 107.13, "gamma": 96.34}, "sites": [["P", "2i", 0.0042, 0.4296, 0.3366], ["P", "2i", 0.0362, 0.9495, 0.4209], ["P", "2i", 0.0379, 0.1029, 0.3457], ["P", "2i", 0.0369, 0.4732, 0.7955], ["P", "2i", 0.0467, 0.9887, 0.8463], ["P", "2i", 0.0822, 0.4172, 0.0656], ["P", "2i", 0.1193, 0.8342, 0.9082], ["P", "2i", 0.181, 0.2699, 0.1344], ["P", "2i", 0.2305, 0.6585, 0.3328], ["P", "2i", 0.2344, 0.8273, 0.6478], ["P", "2i", 0.2422, 0.7243, 0.7733], ["P", "2i", 0.2506, 0.1858, 0.6565], ["P", "2i", 0.2574, 0.7756, 0.2233], ["P", "2i", 0.2898, 0.3689, 0.3291], ["P", "2i", 0.2981, 0.2406, 0.8481], ["P", "2i", 0.3635, 0.0808, 0.9054], ["P", "2i", 0.3842, 0.6705, 0.089], ["P", "2i", 0.4038, 0.499, 0.129], ["P", "2i", 0.4627, 0.5449, 0.3249], ["P", "2i", 0.4889, 0.9737, 0.7723], ["P", "2i", 0.489, 0.0825, 0.65]], "relaxed_in": "r²SCAN+rVV10", "starting_structure": "a calculated one from the Materials Project"}, "values": {"stable_charges": null, "transition_levels": null, "formation_energy_with_fermi_level_at_valence_band_top_eV": null, "formation_energy_with_fermi_level_in_mid_gap_eV": null}, "ground_state": {"method": "r²SCAN+rVV10", "program": "our DFT code", "energy_above_hull_meV_per_atom": 0, "magnetic_order": "none"}, "notes_on_the_results": {"notes": ["Charges from +2 to −2 were calculated, in a supercell of 84 atoms whose images lie 12.4 Å apart. There, at one mean-value k-point, away from Γ, VASP relaxed 18 defect structures with PBEsol, and then, with r²SCAN+rVV10, the best at each charge that the defect held. A relaxation stops, often at its first step in the second functional, once it is predicted to gain under 4 meV more in the first or 8 meV in the second, and that gain is counted. One that runs out of steps may have up to 50 meV left. The size correction (after Kumagai and Oba) uses a static permittivity of 6.2 to 10.4 by axis. Of three sites it is on the one that is lowest at a charge of 0, by 0.16 and 0.19 eV in PBEsol. Its other charges were started only there, and on another site its levels may differ. Of the 21 sites that P has, only three were calculated.", "The band edges are HSE06's, by our DFT code, 2.3 eV apart. Aligned by the mean electrostatic potential, HSE06's valence-band top lies 0.29 eV below r²SCAN+rVV10's, and its conduction-band bottom 0.22 eV above r²SCAN+rVV10's, whose gap is 1.84 eV with the supercell's settings. Unless it is said below, a deep level stays put while those edges move, so its depth changes by that edge's shift.", "The defect's levels aren't settled, since at a charge of +2 the whole cell rearranged. Started from the same rearrangement, the perfect supercell gains nothing that matters in PBEsol, so the rearrangement is the defect's own, and reaches too far for this cell.", "The study goes on without counting those runs of the defect, so none of the numbers below is settled. That leaves no calculated state at a charge of +2, though one there may be stable. It may lie far lower, so any formation energy below may be far too high, and any charge beyond those that were calculated is a guess. The states that are counted give no level in the gap.", "At a charge of 0, it has 3 P at 2.37 to 2.42 Å, where P had 3 P at 2.24 to 2.30 Å.", "Formation energy, not settled: −0.08 eV with the Fermi level in mid-gap (−0.08 eV at the valence-band top and −0.08 eV at the conduction-band bottom), under the conditions of growth that favour the defect most, with chemical potentials, counted from the elements at 0 K, of 0.00 eV for As and 0.00 eV for P, in equilibrium with elemental As. Where the energy is below zero, the defect would form until it had moved the Fermi level.", "At a charge of +2 at least one starting structure didn't settle, or rearranged the whole cell, and is left out.", "These further numbers aren't settled. A state at a charge of +2 isn't counted, since the whole cell rearranged. If it is counted, then by r²SCAN+rVV10's own states, at +2, 0 and −2, the uncounted state at a charge of +2 misses being stable by 0.63 eV. A carrier in a wide orbital is counted from its band edge there, and moves with it from r²SCAN to HSE06. The energy of so spread a hole depends on the cell. At its one k-point, the perfect crystal's highest filled level lies 0.09 eV below the valence-band top."], "on_the_method": {"known_error": "This sort of defect wasn't checked systematically, but donors' levels deeper than 0.1 eV were 0.4 eV from measured ones on average, and anion vacancies' 0.6 eV; formation energies were 0.5 eV off for Schottky and Frenkel pairs, nearly all in halides, and a like calculation of neutral oxygen vacancies was 0.8 eV off."}}, "run_times": {"this_property": ["Our DFT code, r²SCAN single point, 2 runs (42 atoms): 10 s (12 k-points) and 19 s (48 k-points) on 16 vCPUs (AMD EPYC).", "Our DFT code, r²SCAN single point with band energies, 4 runs (42 atoms, 12 k-points): from 16 s (bands at 15 k-points) to 51 s (bands at 74 k-points) on 16 vCPUs (AMD EPYC), summing to 2.4 min.", "Our DFT code, HSE06 single point with band energies (42 atoms, 6 k-points, bands at 8 k-points): 7.3 min on 32 vCPUs (AMD EPYC).", "Our DFT code, r²SCAN single point with band energies (42 atoms, 24 k-points, bands at 4 k-points): 14 s on 16 vCPUs (AMD EPYC).", "Our DFT code, r²SCAN DFPT Γ-point phonons, permittivity and Born charges with their ground state (42 atoms, 24 k-points, further k-points of its own for the field's response): 6.0 min on 16 vCPUs (AMD EPYC).", "pydefect, finite-size charge corrections, 15 runs: 2 to 4 s each on 4 vCPUs (AMD EPYC), summing to 49 s.", "Its runs, timed or not, include those on the perfect crystal, and any on an element, but not those behind its hull of competing phases."]}}